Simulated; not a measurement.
{"formula": "Y2TeS2", "space_group": "Immm", "property": "Seebeck coefficient against doping and temperature", "of": {"carriers": "holes"}, "method": {"name": "Boltzmann equation at a constant relaxation time, on HSE06's bands with spin–orbit coupling, as our own script fitted them to its levels and r²SCAN's", "program": "The DFT code and BoltzTraP2 26.3.1", "known_error": "In our only tests with gaps over 1 eV in r²SCAN, on three oxides and TiCoSb, whose gaps reach 2.2 eV, it fell short of all 14 measured coefficients, typically by a third."}, "notes": ["BoltzTraP2 interpolated the bands from 285 k-points that symmetry leaves distinct, and misses further points near the edges by about 1 meV.", "Each mass is that of one parabolic band with as many holes and the same conductivity or Seebeck coefficient.", "The values without an axis are for grains of all orientations side by side.", "While one sign of carrier conducts, the coefficient depends on how the relaxation time changes with energy, and not on its length. The second set of values has scattering in proportion to the density of states, which in doped crystals missed measurements by more, nearly always falling short, and sometimes had the wrong sign.", "The highest power factor is sought among the dopings of 10¹⁷ to 10²¹ per cm³ that give the coefficient the carriers' own sign, and leave the Fermi level within 0.5 eV of the gap.", "Doping only moves the Fermi level in the static crystal's bands, which is crude at 10²¹ per cm³. Phonon drag and polarons are left out, and whether the crystal can be so doped or so heated isn't calculated.", "The remaining notes are on the crystal's structure and ground state.", "The gap in r²SCAN+rVV10 is typically 20 to 30% too narrow, by our tests.", "With spin–orbit coupling a gap in r²SCAN+rVV10 is usually too narrow, so it needn't be nearer the real one than the gap without."], "structure": {"cell": {"a": 4.179, "b": 5.343, "c": 13.375}, "sites": [["Y", "4i", 0, 0, 0.1668], ["Te", "2b", 0, 0.5, 0.5], ["S", "4j", 0.5, 0, 0.2981]], "relaxed_in": "r²SCAN+rVV10", "starting_structure": "a calculated one from the Materials Project"}, "values": {"net_doping_per_cm3": [1e+18, 1e+19, 1e+20, 1e+21], "seebeck_coefficient_microvolt_per_K": {"300 K": [460, 273, 152, 77], "600 K": [651, 455, 274, 130], "900 K": [734, 536, 342, 164]}, "seebeck_coefficient_with_scattering_by_density_of_states_microvolt_per_K": {"300 K": [368, 179, 23, -20], "600 K": [507, 310, 125, -5], "900 K": [598, 400, 207, 43]}, "seebeck_coefficient_by_axis_microvolt_per_K": {"a": {"300 K": [459, 271, 145, 75], "600 K": [645, 449, 268, 127], "900 K": [729, 531, 337, 161]}, "b": {"300 K": [443, 256, 146, 80], "600 K": [647, 451, 274, 134], "900 K": [737, 539, 346, 171]}, "c": {"300 K": [471, 287, 177, 80], "600 K": [671, 475, 292, 136], "900 K": [746, 548, 353, 171]}}, "conductivity_over_relaxation_time_1e18_per_ohm_m_s": {"300 K": [0.058, 0.57, 4.6, 25], "600 K": [0.032, 0.31, 2.9, 19], "900 K": [0.02, 0.2, 1.9, 15]}, "conductivity_over_relaxation_time_by_axis_1e18_per_ohm_m_s": {"a": {"300 K": [0.13, 1.2, 9.9, 51], "600 K": [0.067, 0.66, 6.0, 39], "900 K": [0.041, 0.4, 3.9, 30]}, "b": {"300 K": [0.014, 0.13, 0.94, 5.6], "600 K": [0.0069, 0.068, 0.61, 4.2], "900 K": [0.0043, 0.043, 0.41, 3.3]}, "c": {"300 K": [0.033, 0.32, 2.8, 19], "600 K": [0.021, 0.21, 2.0, 15], "900 K": [0.014, 0.14, 1.4, 11]}}, "fermi_level_below_the_valence_band_top_eV": {"300 K": [-0.07, 0.0, 0.08, 0.19], "600 K": [-0.24, -0.12, 0.01, 0.16], "900 K": [-0.45, -0.27, -0.09, 0.11]}, "conductivity_mass_in_electron_masses": {"300 K": [0.48, 0.5, 0.62, 1.1], "600 K": [0.89, 0.9, 0.99, 1.5], "900 K": [1.4, 1.4, 1.5, 1.9]}, "seebeck_mass_in_electron_masses": {"300 K": [0.77, 0.82, 1.3, 2.7], "600 K": [1.7, 1.7, 1.9, 2.5], "900 K": [2.1, 2.2, 2.2, 2.3]}, "highest_power_factor_over_relaxation_time_1e10_W_per_m_K2_s": {"300 K": 17, "600 K": 34, "900 K": 40}, "doping_at_that_power_factor_per_cm3": {"300 K": 5e+20, "600 K": 7e+20, "900 K": 8e+20}, "seebeck_coefficient_at_that_power_factor_microvolt_per_K": {"300 K": 106, "600 K": 155, "900 K": 178}, "gap_of_these_bands_eV": 2.46}, "ground_state": {"method": "r²SCAN+rVV10", "program": "dft", "energy_above_hull_meV_per_atom": 15, "magnetic_order": "none"}, "notes_on_the_results": {"notes": ["The bands are r²SCAN's, corrected by a fit to HSE06's own levels at 63 k-points. Near the edges the fit misses a point that is left out of it by about 1 meV, on average.", "The bands have a gap of 2.46 eV, against a gap of 2.07 eV in r²SCAN with spin–orbit coupling.", "Within 0.3 eV of their top, the valence bands have maxima at Γ (one valley), at the zone-boundary point k = (0, 0.5, 0.5) (2 valleys, 0.12 eV lower) and at a point near k = (0.45, 0, 0.99) (2 valleys, 0.15 eV lower). Here k is in the reciprocal axes of the conventional cell. Valleys with a barrier of under 15 meV between them count as one."]}, "run_times": {"this_property": ["r²SCAN single point, 2 runs (5 atoms): 5 s (72 k-points) and 8 s (240 k-points) on 4 vCPUs (AMD EPYC).", "r²SCAN single point with band energies, 2 runs (5 atoms, 72 k-points): 6 s (bands at 48 k-points) and 9 s (bands at 78 k-points) on 4 vCPUs (AMD EPYC).", "r²SCAN+SOC single point with band energies, 3 runs (5 atoms, 72 k-points): from 8 s (bands at 48 k-points) to 14 s (bands at 144 k-points) on 16 vCPUs (AMD EPYC), summing to 33 s.", "r²SCAN+SOC single point with band energies, 4 runs (5 atoms, 72 k-points): from 10 s (bands at 4 k-points) to 13 s (bands at 21 k-points) on 4 vCPUs (AMD EPYC), summing to 44 s.", "Gaussian-process model of a hybrid's correction to the bands, 3 runs: 1 s each on 4 vCPUs, summing to 3 s.", "HSE06+SOC single point with band energies, 2 runs (5 atoms, 48 k-points, light settings): 39 s (bands at 20 k-points) and 44 s (bands at 28 k-points) on 16 vCPUs (AMD EPYC).", "BoltzTraP2, band interpolation and Boltzmann transport (5 atoms, 6 bands, 285 irreducible k-points): 11 s on 4 vCPUs (Intel Xeon).", "BoltzTraP2, band interpolation and search for valleys (5 atoms, 6 bands, 285 irreducible k-points): 8 s on 4 vCPUs (Intel Xeon).", "Together these used 37 vCPU-minutes."]}}